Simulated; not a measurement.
{"material": "amorphous SiO₂/largely crystalline HfO₂ with an oxide layer of 75% Cs and 25% Pb", "family": "dipole layers between amorphous silica and largely crystalline hafnia", "design": {"dopant": "Cs", "codopant": "Pb", "share": 25}, "added_cations_1e14_per_cm2": {"Cs": 5.44, "Pb": 1.81}, "method": "Learned potentials made this structure. NEP89 quenched the two films, and PET-MAD relaxed them, and then, with every mass set to 25 u, melted the middle of the stack at 5000 K, held it at 3200 K for 4.5 ps, cooled it to 1400 K in 9 ps and then to 100 K, and relaxed it. r²SCAN at 500 eV (PAW, Γ point, dipole correction) then relaxed it for up to 12 steps, towards 0.12 eV/Å. Atoms tagged 0 stayed where the potentials put them, and those tagged 2 moved as one body. The undoped stacks' and crystalline oxides' values were calculated beforehand in the DFT code, with the same PAW files. A threshold shift is the vacuum step of a blank, which is the same stack with a layer of HfO₂, less this stack's.", "check_against_measurements": "This method missed its check: for six elements, differences between mean shifts were 0.32 V off, where 0.25 was allowed and predicting no change gives 0.44. That supports a large change's direction, and not its size. The other quantities are unchecked. No measured shift was compared for Cs. No measured shift was compared for Pb.", "limits": "There is no silicon channel, gate metal or fixed charge, and the layer was put at the interface by hand. The potentials have no explicit long-range electrostatics. PET-MAD's energies favour large dipoles more than r²SCAN's do, so it probably exaggerates differences between layers. The slab's free faces can set its gap. The melt's height is fixed by an assumed volume for each oxide, which the added thickness mostly repeats.", "note": "This is one small glass. Its step scatters from glass to glass by 0.6 to 1.2 V, depending on the layer, so only the mean of many is a prediction. A state's shares are as the DFT code divides it among the atoms, and another division would give other shares.", "zero_of_the_shifts": "The blank only adds HfO₂ to HfO₂, which should shift nothing, yet its vacuum step lies 0.26 ± 0.05 V from that of the stack with no layer, for an unknown cause. So the zero of these shifts is unsure by about that much, and those from the blank were mostly more negative than the measured ones.", "threshold_shift_of_all_cells_V": {"mean": -2.036, "standard_error": 0.105, "cells": 127, "mean_from_the_stack_with_no_layer": -1.767}, "r2SCAN": {"vacuum_step_hafnia_less_silica_eV": 1.009, "slab_gap_eV": 2.386, "highest_filled_state_shares": {"O": 0.79, "Si": 0.0, "Hf": 0.05, "Pb": 0.15, "Cs": 0.0}, "lowest_empty_state_shares": {"O": 0.62, "Si": 0.35, "Hf": 0.0, "Pb": 0.0, "Cs": 0.03}, "threshold_shift_V": -1.925, "largest_force_left_eV_per_angstrom": 0.12, "dopants": {"Cs": {"effective_coordination_number": 5.43, "oxygen_bond_angstrom": 3.108, "share_of_its_oxygens_on_Si": 0.6, "share_of_its_oxygens_on_Hf": 0.43}, "Pb": {"effective_coordination_number": 5.15, "oxygen_bond_angstrom": 2.494, "share_of_its_oxygens_on_Si": 0.09, "share_of_its_oxygens_on_Hf": 0.91}}, "Si_O_Si_bridges": 46, "oxygens_on_one_Si": 4, "O_O_bonds": 0}, "structure_from_the_learned_potentials": {"cell_angstrom": [10.5, 10.5, 31.0], "elements": "O O O O O O O O O O Si O O Si O Si O Si Si Si O O Si O Si Si O O O O O O O O O Si Si Si Si O O O O Si Si Si Si O O O O O O Si O Si Si Si O Si Si O O O Si O O O O O O O O O Hf O O Hf O O O O Hf Hf O Hf Hf O O O O O O O Hf Hf Hf O O O Hf O O O O Hf O O O O O Hf Hf O O O O Hf O O O Hf Hf O O Hf Hf O O O Hf O Hf O O Hf Hf O Hf O Hf O O O Pb Pb O O O O Cs Cs Cs Cs Cs O Cs", "tags": "1111110101100110011011001100011111101000000011001010110101000101010000002122121222221111211211111221122111122212122222112121221122222111112122111111111111111", "positions_angstrom": [[1.898, 6.286, 12.576], [4.641, 6.688, 13.196], [0.572, 8.417, 12.292], [1.317, 0.468, 10.3], [9.854, 6.119, 11.407], [9.444, 2.647, 14.006], [4.453, 9.65, 7.102], [0.309, 0.413, 13.283], [8.537, 1.467, 6.653], [7.894, 7.617, 10.547], [3.482, 5.823, 12.398], [7.376, 3.233, 5.34], [0.946, 4.693, 7.342], [3.176, 2.737, 13.055], [6.258, 10.25, 10.75], [6.876, 3.673, 9.264], [5.668, 2.308, 6.865], [6.691, 8.676, 11.175], [1.49, 2.086, 10.636], [7.638, 4.477, 6.381], [7.568, 4.834, 10.285], [6.906, 2.16, 9.881], [7.037, 1.801, 6.125], [3.736, 7.984, 9.161], [0.208, 2.114, 13.262], [10.392, 10.29, 9.859], [4.227, 7.091, 6.754], [0.634, 2.072, 6.933], [2.06, 8.692, 7.235], [8.939, 9.026, 13.631], [3.577, 4.341, 12.985], [3.844, 5.832, 10.78], [9.442, 10.072, 11.168], [0.261, 2.485, 11.623], [10.018, 6.688, 13.962], [10.15, 5.696, 7.366], [8.711, 7.611, 14.483], [1.544, 3.213, 7.671], [5.978, 0.838, 9.512], [6.539, 0.26, 5.748], [0.088, 8.867, 9.068], [5.784, 6.479, 8.731], [7.687, 3.846, 7.879], [4.573, 2.698, 7.991], [5.88, 7.627, 13.857], [4.672, 6.883, 9.857], [0.469, 8.68, 7.486], [9.09, 5.178, 6.24], [5.394, 7.8, 10.91], [5.279, 3.87, 8.906], [6.484, 8.768, 12.789], [10.352, 9.984, 6.71], [2.872, 2.267, 11.47], [10.05, 9.652, 12.635], [9.738, 0.863, 8.84], [0.34, 6.809, 12.534], [5.798, 6.813, 7.123], [8.681, 6.135, 10.241], [4.536, 1.378, 8.947], [9.944, 0.983, 7.24], [3.575, 8.362, 7.572], [7.323, 6.782, 14.035], [6.461, 5.6, 6.294], [1.704, 2.591, 13.803], [6.073, 9.755, 6.965], [4.363, 1.952, 13.705], [9.519, 5.755, 8.859], [6.605, 8.215, 6.813], [3.15, 3.108, 7.33], [6.627, 10.364, 8.381], [1.504, 2.949, 9.259], [10.481, 7.232, 6.968], [4.707, 1.328, 23.842], [6.639, 7.305, 18.32], [1.205, 8.049, 25.232], [1.202, 9.303, 23.649], [6.467, 2.508, 21.777], [6.454, 5.464, 24.132], [4.777, 2.26, 19.824], [1.207, 6.577, 23.844], [6.453, 4.089, 25.602], [8.201, 9.305, 23.649], [9.954, 5.466, 24.132], [4.707, 2.797, 25.234], [5.014, 7.453, 20.734], [1.245, 3.903, 21.392], [8.287, 8.932, 18.008], [9.915, 5.199, 22.028], [8.204, 6.58, 23.842], [7.818, 2.297, 19.661], [8.429, 10.065, 19.828], [1.208, 4.051, 23.652], [7.844, 7.398, 20.976], [6.449, 10.132, 21.723], [3.148, 6.407, 20.216], [1.149, 9.487, 21.516], [2.976, 1.391, 20.314], [2.956, 1.65, 25.66], [2.954, 4.09, 25.61], [1.394, 0.069, 19.866], [8.193, 3.58, 21.396], [9.95, 1.651, 25.659], [2.957, 6.901, 25.66], [6.45, 5.113, 21.933], [5.346, 8.347, 15.145], [6.48, 6.218, 20.056], [8.239, 5.032, 19.865], [6.454, 9.341, 25.607], [8.205, 1.332, 23.833], [4.705, 6.579, 23.84], [2.939, 0.043, 22.042], [9.952, 0.215, 24.133], [4.833, 3.691, 21.525], [6.453, 6.898, 25.659], [9.955, 6.9, 25.658], [4.711, 9.304, 23.647], [4.702, 4.052, 23.651], [2.954, 0.215, 24.132], [2.643, 8.116, 21.202], [10.039, 2.781, 21.274], [1.204, 1.327, 23.849], [4.49, 9.171, 21.52], [4.706, 8.049, 25.232], [9.944, 0.012, 22.078], [2.955, 9.342, 25.601], [8.205, 2.799, 25.228], [6.41, 0.89, 19.881], [6.568, 10.296, 18.16], [8.205, 4.057, 23.646], [6.459, 1.648, 25.657], [8.204, 8.049, 25.233], [9.953, 4.092, 25.603], [6.457, 0.212, 24.131], [3.014, 5.205, 21.97], [9.428, 10.302, 17.308], [9.767, 6.431, 20.358], [8.415, 9.193, 21.58], [10.235, 8.068, 21.414], [1.205, 2.8, 25.236], [4.425, 10.278, 19.908], [2.956, 5.462, 24.137], [9.95, 9.342, 25.604], [1.156, 5.594, 20.074], [3.267, 6.88, 18.335], [9.944, 1.399, 19.043], [4.858, 8.502, 17.586], [9.576, 7.502, 18.671], [4.763, 4.999, 19.898], [1.802, 2.879, 19.64], [8.643, 7.912, 16.03], [6.908, 3.683, 13.057], [7.24, 0.595, 15.253], [8.938, 4.942, 16.918], [3.421, 9.826, 12.631], [1.269, 8.671, 16.984], [3.004, 2.669, 21.852], [3.496, 4.003, 17.3]]}, "structure_after_r2SCAN": {"cell_angstrom": [10.5, 10.5, 31.0], "elements": "O O O O O O O O O O Si O O Si O Si O Si Si Si O O Si O Si Si O O O O O O O O O Si Si Si Si O O O O Si Si Si Si O O O O O O Si O Si Si Si O Si Si O O O Si O O O O O O O O O Hf O O Hf O O O O Hf Hf O Hf Hf O O O O O O O Hf Hf Hf O O O Hf O O O O Hf O O O O O Hf Hf O O O O Hf O O O Hf Hf O O Hf Hf O O O Hf O Hf O O Hf Hf O Hf O Hf O O O Pb Pb O O O O Cs Cs Cs Cs Cs O Cs", "tags": "1111110101100110011011001100011111101000000011001010110101000101010000002122121222221111211211111221122111122212122222112121221122222111112122111111111111111", "positions_angstrom": [[2.039, 6.149, 12.46], [4.802, 6.556, 13.1], [0.717, 8.293, 12.2], [1.379, 0.432, 10.2], [9.932, 6.067, 11.317], [9.702, 2.492, 14.072], [4.453, 9.65, 7.102], [0.447, 0.255, 13.273], [8.537, 1.467, 6.653], [7.915, 7.596, 10.523], [3.63, 5.711, 12.326], [7.376, 3.233, 5.34], [0.946, 4.693, 7.342], [3.342, 2.622, 12.942], [6.317, 10.255, 10.746], [6.876, 3.673, 9.264], [5.668, 2.308, 6.865], [6.722, 8.674, 11.172], [1.578, 2.022, 10.595], [7.638, 4.477, 6.381], [7.576, 4.819, 10.283], [6.917, 2.154, 9.852], [7.037, 1.801, 6.125], [3.736, 7.984, 9.161], [0.403, 1.948, 13.24], [10.42, 10.287, 9.856], [4.227, 7.091, 6.754], [0.634, 2.072, 6.933], [2.06, 8.692, 7.235], [9.137, 8.797, 13.635], [3.713, 4.221, 12.886], [3.946, 5.765, 10.708], [9.535, 10.022, 11.198], [0.371, 2.369, 11.626], [10.229, 6.437, 13.829], [10.15, 5.696, 7.366], [8.934, 7.312, 14.388], [1.544, 3.213, 7.671], [5.978, 0.838, 9.512], [6.539, 0.26, 5.748], [0.088, 8.867, 9.068], [5.784, 6.479, 8.731], [7.687, 3.846, 7.879], [4.573, 2.698, 7.991], [6.068, 7.462, 13.795], [4.696, 6.906, 9.855], [0.469, 8.68, 7.486], [9.09, 5.178, 6.24], [5.398, 7.852, 10.889], [5.279, 3.87, 8.906], [6.608, 8.685, 12.781], [10.352, 9.984, 6.71], [2.985, 2.201, 11.365], [10.187, 9.491, 12.617], [9.738, 0.863, 8.84], [0.498, 6.68, 12.414], [5.798, 6.813, 7.123], [8.691, 6.119, 10.241], [4.536, 1.378, 8.947], [9.944, 0.983, 7.24], [3.575, 8.362, 7.572], [7.512, 6.608, 13.868], [6.461, 5.6, 6.294], [1.906, 2.408, 13.738], [6.073, 9.755, 6.965], [4.538, 1.836, 13.569], [9.519, 5.755, 8.859], [6.605, 8.215, 6.813], [3.15, 3.108, 7.33], [6.627, 10.364, 8.381], [1.504, 2.949, 9.259], [10.481, 7.232, 6.968], [6.351, -0.002, 23.684], [8.219, 6.061, 18.241], [2.848, 6.719, 25.073], [2.846, 7.973, 23.49], [8.095, 1.199, 21.615], [8.097, 4.135, 23.973], [6.38, 1.003, 19.698], [2.851, 5.248, 23.686], [8.097, 2.76, 25.443], [9.845, 7.975, 23.49], [11.598, 4.136, 23.973], [6.35, 1.468, 25.075], [6.66, 6.162, 20.62], [2.857, 2.636, 21.241], [9.786, 7.817, 17.918], [11.54, 3.913, 21.808], [9.848, 5.251, 23.683], [9.445, 1.071, 19.505], [10.048, 8.856, 19.729], [2.851, 2.722, 23.493], [9.508, 6.089, 20.82], [8.089, 8.84, 21.621], [4.794, 5.137, 20.092], [2.795, 8.178, 21.368], [4.601, 0.095, 20.189], [4.6, 0.32, 25.501], [4.598, 2.761, 25.452], [3.051, -1.242, 19.706], [9.825, 2.33, 21.231], [11.593, 0.321, 25.5], [4.6, 5.572, 25.501], [8.102, 3.794, 21.764], [5.524, 8.054, 15.132], [8.114, 4.933, 19.912], [9.862, 3.756, 19.65], [8.098, 8.012, 25.448], [9.849, 0.003, 23.675], [6.348, 5.25, 23.682], [4.578, -1.248, 21.887], [11.596, -1.115, 23.974], [6.441, 2.414, 21.372], [8.097, 5.569, 25.5], [11.598, 5.571, 25.499], [6.354, 7.974, 23.488], [6.345, 2.723, 23.492], [4.598, -1.114, 23.973], [4.299, 6.818, 21.099], [11.662, 1.476, 21.111], [2.847, -0.002, 23.69], [6.129, 7.871, 21.4], [6.35, 6.719, 25.073], [11.597, -1.312, 21.92], [4.598, 8.012, 25.442], [9.848, 1.469, 25.069], [8.036, -0.294, 19.9], [8.134, 9.152, 18.14], [9.848, 2.727, 23.487], [8.103, 0.318, 25.498], [9.847, 6.72, 25.074], [11.597, 2.763, 25.444], [8.1, -1.117, 23.972], [4.648, 3.891, 21.802], [10.991, 9.03, 17.085], [11.388, 5.147, 20.081], [10.068, 7.882, 21.434], [11.891, 6.79, 21.102], [2.848, 1.471, 25.077], [6.057, 8.989, 19.783], [4.599, 4.133, 23.978], [11.593, 8.012, 25.446], [2.801, 4.306, 19.886], [4.855, 5.67, 18.229], [11.613, 0.173, 19.004], [6.458, 7.404, 17.63], [11.095, 6.234, 18.373], [6.383, 3.724, 19.739], [3.408, 1.574, 19.501], [8.955, 7.404, 15.95], [7.081, 3.337, 13.107], [8.834, 0.3, 15.993], [10.046, 4.272, 16.463], [3.516, 9.693, 13.395], [2.941, 7.516, 16.996], [4.618, 1.375, 21.711], [4.686, 2.878, 17.247]]}, "run_times": ["melt and quench of 2 cells with the learned potential PET-MAD, 64 runs (157 atoms): 2,016 to 4,639 s each on 4 vCPUs (AMD EPYC, Intel Xeon).", "r²SCAN relaxation, 127 runs (157 atoms): 111 to 1,214 s each on 16 vCPUs (AMD EPYC, Intel Xeon).", "HSE06 single point, 4 runs (157 atoms): 427 to 659 s each on 16 vCPUs (AMD EPYC)."]}